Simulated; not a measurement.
{"formula": "Ba3Mg7Zn2", "space_group": "R-3m", "property": "orbital make-up of the electronic states", "method": {"name": "r²SCAN, with Löwdin's projections of the states", "program": "our DFT code", "known_error": "In our tests on 61 crystals, our DFT code and VASP agreed within 0.05 eV on a centre and 1 point on a share nine times in ten, but another choice of orbitals often changes a share by 10 to 60% of itself, and typically moves a centre by 0.1 eV, or by 0.3 for an early metal's d and 0.7 for a metal's p."}, "notes": ["Our DFT code projects the states on free atoms' orbitals, made orthogonal by Löwdin's method, and our own script averages over energy, so counts and shares are approximate.", "A shell's centre is the mean energy of the middle 80% of its filled states, over all its element's atoms, and its marks are the means around their 10% and 90% points. Its count includes its share of the bonds, so a formally empty shell has one too.", "In our tests against measurement (in arXiv:1505.05245 and arXiv:2007.11150), r²SCAN put the d states of Zn and Cd 1.6 to 3.2 eV too high.", "Energies are from the Fermi level, and states are counted down to −17 eV. A shell may have gaps between its marks, so its centre is a mean and needn't be a level. Weight in a distant band can pull a mark far out, and the centre too.", "Densities of states are of both spins, and are converged to about 5%, except beside narrow peaks and in dips. Those at the Fermi level are averaged over about 0.1 eV, so beside a steep edge they take in its tail.", "The empty d shell of Ba is projected on for the shares, and not for the counts.", "The d shell of Ba is wide enough to take in part of the neighbours' states, so its weight at the Fermi level can be too high.", "These states are calculated without spin–orbit coupling, which would split Ba 5p."], "caution": "Some of these results are doubtful; see the notes after them.", "structure": {"cell": {"a": 6.612, "c": 28.167}, "sites": [["Ba", "3a", 0, 0, 0], ["Ba", "6c", 0, 0, 0.1481], ["Mg", "3b", 0, 0, 0.5], ["Mg", "18h", 0.1626, 0.8374, 0.4056], ["Zn", "6c", 0, 0, 0.3315]], "relaxed_in": "r²SCAN", "starting_structure": "a calculated one from the Alexandria database"}, "values": {"filled_shells": {"Ba 5p": {"electrons_per_atom": 6.0, "centre_eV": -14.11, "lower_mark_eV": -14.4, "upper_mark_eV": -13.9}, "Zn 3d": {"electrons_per_atom": 10.0, "centre_eV": -7.45, "lower_mark_eV": -7.5, "upper_mark_eV": -7.4}}, "states_at_the_fermi_level_per_eV_per_atom": 0.7, "mean_states_per_eV_per_atom_in_ranges_from_the_fermi_level": {"−1.5 to 0 eV": 0.54, "−0.3 to 0 eV": 0.72, "0 to 0.3 eV": 0.66, "0 to 1.5 eV": 0.6}, "shares_at_the_fermi_level_percent": {"Ba 5d": 46, "the rest": 54}, "states_at_the_fermi_level_per_eV_per_atom_of_its_element": {"Ba 5d": 1.31, "Zn 3d": 0.005}}, "ground_state": {"method": "r²SCAN", "program": "our DFT code", "energy_above_hull_meV_per_atom": 25, "magnetic_order": "none"}, "notes_on_the_results": {"notes": ["Within 1.5 eV of the Fermi level the density of states, per eV and atom and averaged over about 0.1 eV, is highest (0.76) at −0.20 eV. Within 1.5 eV of the Fermi level it is lowest (0.30) at −1.00 eV.", "The rest of the states lies in shells that aren't named, such as most elements' outer s, or in no orbital, as between the atoms. At the Fermi level it is so large that the named shells are a poor description. Most metals' empty p shells aren't projected on, so their neighbours' counts and shares take in part of that weight."]}, "run_times": {"this_property": ["Our DFT code, r²SCAN single point with density of states, 2 runs (12 atoms, 7×7×7 k-mesh, 12×12×12 k-mesh for the density of states): 31 to 32 s each on 16 vCPUs (AMD EPYC).", "Of these, the runs added for the analysis of the shells (methods run: r²SCAN) used 8.5 vCPU-minutes.", "Of these, the runs added for the analysis of the Fermi level (methods run: r²SCAN) used 8.3 vCPU-minutes.", "A calculation may also rest on runs that weren't added for it."]}}